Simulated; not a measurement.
{"formula": "Cr2GeC", "space_group": "P6_3/mmc", "property": "relaxed structure and ground state", "method": {"name": "optB86b-vdW", "program": "VASP 6.6.1", "in_general": "The crystal is relaxed with density functional theory in VASP, a plane-wave PAW code, using optB86b-vdW, a nonlocal van der Waals functional, with spin. DFT starts from a learned potential's guess (PET-MAD or PET-OMat) where that lies near the starting structure, and from the starting structure too where the guess goes far. A few collinear magnetic orders are tried wherever a moment survives, and the relaxation keeps the starting symmetry unless such an order lowers it. All this is at 0 K, for perfectly ordered crystals, without zero-point energy, spin–orbit coupling or a Hubbard U. VASP gives the energies, forces and stresses, and our own optimiser moves the atoms and the cell, with the stress corrected for the finite cutoff.", "caveats": ["This functional's exchange is a GGA's, which makes a magnetic insulator's gap far too narrow, or closes it. In our test rev-vdW-DF2 gave NiCl₂ 1.0 eV, where HSE06 gave 4.2."]}, "notes": ["This functional's exchange is a GGA's, which makes a magnetic insulator's gap far too narrow, or closes it. In our test rev-vdW-DF2 gave NiCl₂ 1.0 eV, where HSE06 gave 4.2."], "values": {"volume_Å3_per_atom": 11.09, "density_g_per_cm3": 7.06, "formation_energy_eV_per_atom": -0.131, "band_gap_eV": 0.0, "magnetic_order": "antiferromagnetic", "net_spin_moment_μB_per_formula_unit": 0.0, "largest_atomic_spin_moment_μB": 0.67}, "structure": {"cell": {"a": 2.933, "c": 11.906}, "sites": [["Cr", "4f", "1/3", "2/3", 0.5862], ["Ge", "2c", "1/3", "2/3", 0.25], ["C", "2a", 0, 0, 0]], "relaxed_in": "optB86b-vdW", "starting_structure": "a calculated one from the Materials Project", "before_relaxation": {"space_group": "P6_3/mmc", "cell": {"a": 2.982, "c": 12.217}, "sites": [["Cr", "4f", "1/3", "2/3", 0.5888], ["Ge", "2c", "1/3", "2/3", 0.25], ["C", "2a", 0, 0, 0]]}}, "notes_on_the_results": {"notes": ["Relaxed Cr₂GeC: space group P6_3/mmc, 8 atoms in the primitive cell, 11.09 Å³ per atom, 7.06 g/cm³", "Neighbours: Cr has 3 C at 1.98 Å, 3 Ge at 2.58 Å and 9 Cr (3 at 2.66 and 6 at 2.93 Å). Ge has 6 Cr at 2.58 Å and 6 Ge at 2.93 Å [anticuboctahedron]. C has 6 Cr at 1.98 Å [CCr₆ octahedron, angles 84 to 96°].", "Formation energy: −0.131 eV per atom, from antiferromagnetic bcc Cr (space group Im-3m), Ge (space group Fd-3m) and graphite (space group P6_3/mmc).", "Magnetism: antiferromagnetic, with no net moment. Spins are opposed in 2/3 of the Cr–Cr pairs at 2.66 Å and in 2/3 at 2.93 Å. The spins form alternating (110) layers, 1.5 Å apart. The moments within atomic spheres, whose radii are about 0.4 of each atom's shortest bond and so grow with it, are Cr ±0.67 μB. DFT often gives a metal weak moments that the real one lacks, so these may not be real.", "This is the lowest state found from 16 collinear starts. On the structure relaxed from parallel spins, rougher runs with fewer k-points give the states these energies in meV per Cr, by the share of Cr–Cr pairs that are opposed: this order (2/3 at 2.65 Å), −8.4; all at 2.65 Å, −4.8; 1/3 at 2.65 Å (0.4 μB on Cr), −2.2; no moments, 0. With each relaxed and with the full k-points, this state lies 10.0 meV per Cr below the state without moments.", "This order strains the crystal by up to 0.3%, which is averaged out in the structure above.", "Band gap (optB86b-vdW): none, so it is a metal. The density of states at the Fermi level, averaged over about 0.1 eV, is 0.63 per eV per atom."]}, "run_times": {"this_calculation": ["VASP, optB86b-vdW single point, 16 runs (8 atoms): from 33 s (432 k-points, light settings) to 17 min (363 k-points, spin-polarised, light settings) on 16 vCPUs, summing to 41 min.", "VASP, optB86b-vdW single point, 6 runs (16 atoms, spin-polarised): from 2.7 min (216 k-points, light settings) to 9.5 min (392 k-points) on 32 vCPUs, summing to 29 min.", "The learned potential PET-OMat, finite-difference Hessian to precondition DFT's relaxation, 8 runs: from 7 s to 8 s (both of those: 8 atoms) on 4 vCPUs (Intel Xeon), summing to 61 s.", "VASP, optB86b-vdW relaxation, 7 runs (8 atoms, 300 k-points): from 2.1 min (4 steps) to 18 min (spin-polarised, 7 steps) on 16 vCPUs, summing to 54 min.", "VASP, optB86b-vdW relaxation (16 atoms, 120 k-points, spin-polarised, 4 steps): 15 min on 32 vCPUs (AMD EPYC).", "VASP, optB86b-vdW single point with band energies (16 atoms, 392 k-points, bands at 149 k-points, spin-polarised): 45 min on 32 vCPUs (AMD EPYC).", "Together these used 72 vCPU-hours."]}}